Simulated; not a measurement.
{"molecule": "SiH3I", "what": "The cross section and rate for the ionisation of iodosilane by electrons, with its polarisability, in the gas", "formula": "H3ISi", "about": "Each species is calculated as one molecule in vacuum, in its lowest form found. Molecules are chosen to fill series, and some have never been made.", "series": ["The ions of MH3I, in the gas", "The ions of SiIX3, in the gas", "The ions of SiH3X, in the gas", "The ions of SiHₙI, in the gas", "The ions of SiH₄₋ₙIₙ, in the gas"], "method": {"structure": "The lowest form found of the neutral, a singlet, from starts that the learned potential OrbMol-v2 proposed. It was relaxed in ωB97X-D3(BJ), in PySCF.", "cross_section": "The binary-encounter-Bethe (BEB) model of Kim and Rudd (Phys. Rev. A 50, 3954), a formula with no fitted constant, on the binding and kinetic energies of Hartree–Fock orbitals from PySCF 2.15.1. Those are in def2-TZVP. The level with the largest share (93%) of the orbital that ωB97X-D3(BJ)'s ion lacks is moved to ωB97M-V's vertical ionisation energy, as is any that lies above that, and the others keep Hartree–Fock's energies, which are often too deep. The rates depend strongly on those levels, so they're rougher than the peak. It's the total over all the ions that a collision gives, but leaves out excitation followed by autoionisation. Orbitals of like energies are listed together. Atoms beyond Ne have that basis uncontracted, and SBKJC core potentials, after Huo and Kim (Chem. Phys. Lett. 319, 576). Ionisation from those cores is left out.", "on_G₀W₀'s_levels": "The same sum, on ωB97X-D3(BJ)'s orbitals in that basis, with their binding energies from PySCF's G₀W₀ (density-fitted, by analytic continuation), and with no level moved. Each estimates a band of the photoelectron spectrum, without spin–orbit coupling, though beyond about 20 eV a real band often breaks up into satellites. Levels that DFT puts deeper than 40 eV only keep DFT's energies, and are marked so. A level's make-up is Löwdin's, in the free atoms' orbitals.", "dipole_and_polarisability": "ωB97M-V without its VV10 term, in PySCF, with all electrons in x2c-TZVPPall and diffuse functions. The polarisability is the electronic part alone, from the dipole in small static fields."}, "checks_against_measurements": ["On 13 measured peak cross sections of main-group molecules (etchants, CO2 and halides of Si, Ga, Ge and Sn), BEB on Hartree–Fock's levels is off by a mean of 1.54 Å² (20.6%), and it misses the limits that were set beforehand (20% in values, 50% in their differences, and 85% of those with the right sign). Its mean signed error is -9.8%, and its largest is 3.71 Å². Its differences between related molecules are 38% off, and 10 of the 11 that are clearly not zero have the right sign. On those 13, BEB on G₀W₀'s levels is off by 22.7%, and misses the limits too. On 7 more (alcohols, oxides of nitrogen and C2H2), which are too few to judge, the two are off by 12.5% and 20.6%, or 16.1% and 19.5% with a rough value for SiMe4.", "The rates, and the cross sections away from the peak, aren't checked.", "On 240 measured photoelectron bands up to 20 eV, of 50 small closed-shell molecules with no metal (matched in order), G₀W₀ is off by a mean of 0.24 eV (1.6%) and at most 1.0 eV, which passes the limit of 3% that was set beforehand. On 58 measured first bands of closed shells, many with heavy atoms, G₀W₀ is off by a mean of 0.15 eV (1.3%) and at most 0.5 eV, which passes the limit of 3% that was set beforehand. Radicals' aren't checked.", "On 16 measured polarisabilities (of hydrides, halides, three metallocenes and OsO4), ωB97M-V is off by a mean of 0.31 Å³ (3.6%), which passes the limit of 6% that was set beforehand, as do its trends. It had no case like this one, so this counts as unchecked."], "vertical_ionisation_energy_eV": {"ωB97M-V": 9.71, "PBE0-D3(BJ)": 9.69, "r²SCAN-D4": 9.68, "B2GP-PLYP-D3(BJ)": 9.72, "CCSD(T)": 9.77}, "Hartree–Fock_orbitals_[binding_eV,kinetic_eV,electrons]": [[10.2, 13.5, 4, "moved to the ionisation energy"], [12.3, 14.1, 2], [14.0, 14.2, 4], [19.6, 9.9, 2], [24.7, 9.4, 2]], "BEB_cross_section_Å²": {"10 eV": 0.125, "12 eV": 1.01, "15 eV": 2.64, "20 eV": 5.2, "30 eV": 8.2, "50 eV": 9.85, "70 eV": 9.7, "100 eV": 8.86, "200 eV": 6.41, "500 eV": 3.5, "1000 eV": 2.06}, "its_peak": {"eV": 56, "Å²": 9.89}, "BEB_rate_coefficient_for_Maxwellian_electrons_m³_per_s": {"kT = 2 eV": {"value": 4.8e-16, "with_the_methods'_highest_and_lowest_ionisation_energies": [4.6e-16, 4.9e-16]}, "kT = 3 eV": {"value": 3.4e-15, "with_the_methods'_highest_and_lowest_ionisation_energies": [3.4e-15, 3.5e-15]}, "kT = 5 eV": {"value": 1.9e-14, "with_the_methods'_highest_and_lowest_ionisation_energies": [1.9e-14, 2e-14]}, "kT = 10 eV": {"value": 8.6e-14, "with_the_methods'_highest_and_lowest_ionisation_energies": [8.5e-14, 8.7e-14]}}, "on_G₀W₀'s_levels": {"G₀W₀_levels_[binding_eV,kinetic_eV,electrons,make-up]": [[10.1, 13.8, 4, "92% I 5p"], [12.0, 14.1, 2, "62% I 5p, 21% Si 3p"], [13.4, 14.0, 4, "52% H 1s, 39% Si 3p"], [18.2, 9.9, 2, "42% Si 3s, 38% H 1s"], [21.5, 9.6, 2, "79% I 5s"]], "BEB_cross_section_Å²": {"12 eV": 0.777, "15 eV": 2.53, "20 eV": 5.19, "30 eV": 8.4, "50 eV": 10.1, "70 eV": 9.96, "100 eV": 9.09, "200 eV": 6.57, "500 eV": 3.58, "1000 eV": 2.11}, "its_peak": {"eV": 56, "Å²": 10.2}, "BEB_rate_coefficient_for_Maxwellian_electrons_m³_per_s": {"kT = 2 eV": 4.1e-16, "kT = 3 eV": 3.2e-15, "kT = 5 eV": 1.9e-14, "kT = 10 eV": 8.7e-14}, "agreement": "Its first level, at 10.06 eV, is within 1% of ωB97M-V's vertical ionisation energy without its spin–orbit shift. Its peak is 3% above that on Hartree–Fock's levels, and its rate at kT = 3 eV is 8% below theirs."}, "in_ωB97M-V": {"dipole_moment_D": 1.17, "mean_polarisability_Å³": 9.4}, "atoms_in_ωB97X-D3(BJ)_Å": "Si 0.000 0.000 0.000; H -0.076 -1.365 -0.561; H -1.353 0.509 0.302; H 0.694 0.905 -0.939; I 1.267 -0.086 2.062", "run_times": ["ωB97X-D3(BJ) relaxations of a neutral species, with its vibrations, and its single points in four functionals and with spin–orbit coupling, and its ions at that structure, its Hartree–Fock orbitals and its dipole in small fields, in PySCF (5 atoms): 81 s on 4 vCPUs (Intel Xeon).", "ωB97X-D3(BJ) single points of a neutral and its cation, with the neutral's Hartree–Fock orbitals and G0W0 levels, in PySCF (5 atoms): 23 s on 4 vCPUs (AMD EPYC)."]}